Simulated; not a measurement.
{"formula": "ZnBe2S3", "space_group": "Fdd2", "property": "point defect", "of": {"defect": "Cr on Zn's site"}, "method": {"name": "HSE06 supercell at one k-point, with the atoms held where r²SCAN left them after a search in PBEsol, and corrected for its size", "program": "VASP 6.6.1, with our DFT code for the band gap and the permittivities, and pydefect 0.10.1 for the correction", "known_error": "Twelve levels of V to Ni in five semiconductors, none an oxide or halide, lay 0.2 eV too near the valence band on average and up to 0.75."}, "notes": ["Charges from +4 to −2 were calculated, in a supercell of 72 atoms whose images lie 10.0 Å apart. There, at one mean-value k-point, away from Γ, VASP relaxed 38 defect structures with PBEsol, and then, with r²SCAN, the best at each charge that the defect held. A relaxation stops, often at its first step in the second functional, once it is predicted to gain under 4 meV more in the first or 8 meV in the second, and that gain is counted. One that runs out of steps may have up to 50 meV left. The size correction (after Kumagai and Oba) uses a static permittivity of 7.7 to 7.8 by axis.", "VASP then ran HSE06 on five of the defect's structures and on the perfect cell, with the atoms held. Those are the states that were stable in r²SCAN or might become so, with any other spin that lay lowest in PBEsol but that neither of the two could hold, and the hybrid hasn't tested any other charge. The valence-band top is the perfect cell's highest level, moved by r²SCAN's step from its k-point to the true top, and the gap of 4.1 eV is HSE06's by our DFT code.", "Where Cr has a partly filled d or f shell, its levels are less sure, since its structures and spins come from semilocal functionals, and a hybrid too can misplace such a shell.", "Only the nearest neighbours are listed, so longer bonds may be left out.", "The remaining notes are on the crystal's structure and ground state.", "The gap in r²SCAN is typically 20 to 30% too narrow, by our tests."], "caution": "Some of these results are doubtful; see the notes after them.", "values": {"host_band_gap_eV": 4.1, "stable_charges": [1, 0, -1], "transition_levels": [{"charges": "+1/0", "above_valence_band_eV": 0.88, "below_conduction_band_eV": 3.22}, {"charges": "0/-1", "above_valence_band_eV": 2.78, "below_conduction_band_eV": 1.32}]}, "structure": {"cell": {"a": 7.148, "b": 21.424, "c": 10.031}, "sites": [["Zn", "16b", 0.0017, 0.1696, 0], ["Be", "8a", 0, 0, 0.0005], ["Be", "8a", 0, 0, 0.4999], ["Be", "16b", 0.0009, 0.1656, 0.4991], ["S", "16b", 0.0018, 0.2576, 0.1332], ["S", "16b", 0.0161, 0.4212, 0.6233], ["S", "16b", 0.0162, 0.0825, 0.6174]], "relaxed_in": "r²SCAN", "starting_structure": "a calculated one from the Alexandria database"}, "ground_state": {"method": "r²SCAN", "program": "our DFT code", "energy_above_hull_meV_per_atom": 19, "magnetic_order": "none"}, "notes_on_the_results": {"notes": ["As the Fermi level rises through the gap, the defect's charge goes from +1 to 0, then −1. (+1/0) lies 0.88 eV above the valence-band top and 3.22 eV below the conduction-band bottom. (0/−1) lies 2.78 eV above the valence-band top and 1.32 eV below the conduction-band bottom.", "Counting from the valence-band top, the study from r²SCAN's energies, in the same gap, has (+2/+1) at 0.28 eV; (+1/0) at 1.28 eV; (0/−1) at 2.75 eV.", "At a charge of +1, with three unpaired electrons and 90% of the atoms' spin on one Cr, it has 4 S at 2.30 Å, where Zn had 4 S at 2.31 Å. At a charge of 0, with four unpaired electrons and 96% of the atoms' spin on one Cr, it has 4 S at 2.33 to 2.41 Å, where Zn had 4 S at 2.31 Å. At a charge of −1, with five unpaired electrons and 95% of the atoms' spin on one Cr, it has 4 S at 2.40 Å, where Zn had 4 S at 2.31 Å.", "In HSE06 some of the charge is in a band at a charge of +4, so that state is left out.", "HSE06 often makes so wide a gap too narrow, by a few tenths of an eV or, in the widest, by over 2 eV, so levels may lie further from one edge or both than is given, and one just inside the true gap may be missed."]}, "run_times": {"this_property": ["Our DFT code, r²SCAN single point (24 atoms, 32 k-points): 13 s on 4 vCPUs (Intel Xeon).", "Our DFT code, HSE06 single point with band energies (24 atoms, 15 k-points, bands at 1 k-point): 45 s on 16 vCPUs (AMD EPYC).", "Our DFT code, r²SCAN single point with band energies (24 atoms, 63 k-points, bands at 4 k-points): 18 s on 4 vCPUs (Intel Xeon).", "Our DFT code, r²SCAN DFPT Γ-point phonons, permittivity and Born charges with their ground state (24 atoms, 32 k-points, further k-points of its own for the field's response): 78 s on 16 vCPUs (AMD EPYC).", "pydefect, finite-size charge corrections, 41 runs: 1 to 4 s each on 4 vCPUs (AMD EPYC), summing to 1.8 min.", "Its runs, timed or not, include those on the perfect crystal, and the semilocal search for the defect's structures."]}}